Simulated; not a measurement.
{"formula": "CuGa2AsSe2", "space_group": "I-4m2", "property": "electric field gradients and quadrupole couplings", "method": {"name": "r²SCAN", "program": "dft", "known_error": "In our tests on 74 crystals, 83 quadrupole couplings of various elements lay typically 10% from the measured ones, and within 25% four times in five, though small ones can be far off."}, "notes": ["The gradients are for atoms at rest. Vzz is the tensor's principal value of largest size. A coupling is the size of eQVzz/h, for the isotope's tabulated quadrupole moment Q (Stone, IAEA, INDC(NDS)-0833, 2021).", "The remaining notes are on the crystal's structure and ground state.", "r²SCAN puts Cu's and Ag's filled d levels too high, so such a compound's gap is typically 0.6 to 1.1 eV too narrow, and can close."], "structure": {"cell": {"a": 3.963, "c": 16.922}, "sites": [["Cu", "2a", 0, 0, 0], ["Ga", "4e", 0, 0, 0.3338], ["As", "2c", 0, 0.5, 0.25], ["Se", "4f", 0, 0.5, 0.5803]], "relaxed_in": "r²SCAN", "starting_structure": "a calculated one, made by putting other elements into a structure from the Materials Project or the Crystallography Open Database and relaxing it with the learned potential PET-OMat"}, "values": {"sites": {"Cu": {"Vzz_1e21_V_per_m2": -1.37, "asymmetry": 0.0, "Vzz_axis": "along c", "isotope": "63Cu", "quadrupole_coupling_size_MHz": 7.28, "highest_NQR_line_MHz": 3.64}, "Ga": {"Vzz_1e21_V_per_m2": -3.03, "asymmetry": 0.63, "isotope": "69Ga", "quadrupole_coupling_size_MHz": 12.5, "highest_NQR_line_MHz": 6.67}, "As": {"Vzz_1e21_V_per_m2": 0.83, "asymmetry": 0.0, "isotope": "75As", "quadrupole_coupling_size_MHz": 6.23, "highest_NQR_line_MHz": 3.11}, "Se": {"Vzz_1e21_V_per_m2": -19.4, "asymmetry": 0.75}}}, "ground_state": {"method": "r²SCAN", "program": "dft", "energy_above_hull_meV_per_atom": 12, "magnetic_order": "none"}, "notes_on_the_results": {"notes": ["By Löwdin's projections, Cu's d orbitals hold 9.83 electrons, and dxy + dx²−y² − (dxz + dyz)/2 − dz² is −0.02, with z along the axis of Vzz. These counts move charge from anions to cations, so they compare only between sites with like neighbours, and to about 0.03 electron. A positive imbalance makes Vzz more positive, but uneven p orbitals, which aren't counted, often outweigh it."]}, "run_times": {"this_property": ["r²SCAN single point with electric field gradients (6 atoms, 400 k-points): 14 s on 4 vCPUs (Intel Xeon).", "r²SCAN single point (6 atoms, 400 k-points): 18 s on 4 vCPUs (Intel Xeon).", "Together these used 2.1 vCPU-minutes."]}}